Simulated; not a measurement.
{"material": "amorphous Ga₀.₆Al₀.₄O₁.₀₉N₀.₂₇ on Si", "family": "amorphous insulators on silicon, germanium and other cubic channels", "design": {"channel": "Si", "host": "Ga", "guest": "Al", "share": 0.4, "nitrogen": 0.2}, "what": "band alignment of amorphous Ga₀.₆Al₀.₄O₁.₀₉N₀.₂₇ and Si(001), as the mean of 10 stacks", "method": "A stack is periodic, with two abrupt interfaces on Si(001), and has no native oxide, interlayer, hydrogen or fixed charge. The insulator has just enough extra anions to take the electrons of the faces' cut bonds. The insulator was melted and quenched between the faces by the learned potential PET-MAD, with every mass set to 25 u, under restraints that keep the channel whole, its back bonds free of anions, the anions apart and the film unpolarised. Then r²SCAN relaxed it for up to about eight steps at one k-point, with the channel's inner planes held, and lined up the two sides by the potentials at their atoms. The insulator's edges are medians over 6 cells of the glass alone, which PET-MAD quenched and r²SCAN relaxed. They are from PBE0 with 1/ε∞ of exact exchange, in one snapshot of PET-MAD's zero-point and 300 K vibrations. The channel's edges are HSE06's at r²SCAN's lattice, with the valence edge raised as spin–orbit coupling raises r²SCAN's. The code is our DFT code, but for the channel's lattice and spin–orbit shift and the glass's ε∞, which are VASP's. The optical permittivity is from r²SCAN in VASP.", "check_against_measurements": {"summary": "This method failed its check, against internal photoemission from one group on 12 channels and photoemission from seven groups on silicon. Between channels, a change in the insulator's conduction edge over the channel's valence edge was 0.68 eV off (root mean square), where 0.5 was allowed and predicting no change gives 0.70. A change of insulator was 0.69 eV off for electrons, against 0.64, and 0.87 for holes, against 0.92. Without silica, both were about twice as far off as predicting no change. Against internal photoemission, the conduction edges of insulators other than silica lay 0.5 eV too low on silicon, on average, and 0.5 eV too high on germanium. Barriers for holes were 0.7 eV too high on average, and Al₂O₃'s and HfO₂'s on silicon 0.9 to 2.3 eV too high. Nine of the alloy channels weren't compared, SiGe among them. The channel's gap, which the barrier for electrons subtracts, is unchecked, as are the density, the permittivity and the bonds.", "properties": {}}, "caveats": ["The potential feels no long-range field, and it sets where the ions near the interface end up, and so the interface's dipole. Melting eight pairs again in r²SCAN moved their mean barriers by up to 0.7 eV, and the standard errors leave that out.", "A stack has a gap if r²SCAN gives it over 0.3 eV at its one k-point. The others are averaged in, and the mean is unsound if they are the majority.", "By our own rule, a cell is partly crystallised if its cations' strongest Bragg peak is over half a perfect crystal's. Glassy ones have 0.15 to 0.4 of it, and some lie between.", "The hybrid's gaps of these glasses can miss those of real films by about 2 eV either way. Silica's is 9.9 eV against a measured 8.9 (Afanas'ev and Stesmans, 2000)."], "percent_of_stacks_with_a_gap": 10.0, "channel_gap_ev": 1.117, "values": {"electron_barrier_ev": null, "hole_barrier_ev": null, "insulator_gap_ev": 4.352, "density_g_cm3": 4.06, "optical_permittivity": 3.315}, "standard_errors_of_sampling": {"electron_barrier_ev": 0.216, "hole_barrier_ev": 0.218, "insulator_gap_ev": 0.056, "density_g_cm3": 0.077, "optical_permittivity": 0.044}, "standard_deviation_between_stacks_ev": 0.673, "with_the_glass_edges_from": {"r2scan": {"electron_barrier_ev": null, "hole_barrier_ev": null}, "hse06": {"electron_barrier_ev": null, "hole_barrier_ev": null}, "dielectric_dependent_pbe0_at_rest": {"electron_barrier_ev": null, "hole_barrier_ev": null}}, "partly_crystallised_but_counted_with_the_rest": {"stacks": "0 of 10", "cells_of_the_glass": "0 of 6"}, "definitions": "The barrier for holes is the channel's valence edge less the insulator's, and that for electrons is the insulator's conduction edge less the channel's. By our own rule, the glass's valence edge passes over one filled level for every 20 anions, which in oxides usually puts it 0.2 to 0.7 eV under the highest, and with nitrogen can put it further. Its conduction edge passes over up to as many empty levels that are spread over fewer than ten atoms.", "notes_on_the_results": {"why_null": "Most of this design's stacks have no gap, so charge can cross their interfaces and pin the line-up. The mean barriers are left null, as are those of each stack with no gap."}, "run_times": ["r²SCAN and HSE06 on the channel's crystal in our DFT code (8 atoms): 26 s on 16 vCPUs (Intel Xeon).", "melt, quench and vibrations of the glass with PET-MAD, 6 runs (130 atoms): 3,123 to 5,122 s each on 4 vCPUs (AMD EPYC).", "r²SCAN relaxation of the glass in our DFT code, 6 runs (130 atoms): 196 to 687 s each on 16 vCPUs (AMD EPYC).", "levels of the glass in our DFT code, once with HSE06 and twice with dielectric-dependent PBE0, 6 runs (130 atoms): 336 to 909 s each on 16 vCPUs (AMD EPYC, Intel Xeon).", "melt and quench of the insulator on the channel with PET-MAD, 10 runs (244 atoms): 573 to 1,745 s each on 16 vCPUs (AMD EPYC, Intel Xeon).", "r²SCAN relaxation of the stack in our DFT code, 10 runs (244 atoms): 119 to 172 s each on 16 vCPUs (AMD EPYC, Intel Xeon)."]}